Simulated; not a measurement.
{"formula": "ZrCr2", "space_group": "Cmcm", "property": "surface energy and work function", "of": {"face": "(0 0 1)", "terminations": ["3 Cr, with Zr at 1.61 Å beneath it as cut", "Zr, with Cr at 0.54 Å beneath it as cut"]}, "method": {"name": "r²SCAN on a slab", "program": "dft", "known_error": "In our r²SCAN tests on four faces of Fe and Ni, work functions were 0.25 to 1.0 eV too low, and Fe's mean surface energy matched measurement; other magnets' are untested."}, "notes": ["The slab was started in the crystal's magnetic order, and no other was tried at the face.", "The surface stress is rough: in our test on one face of a metal, it went from 0.8 to 1.9 N/m with the mesh and the thickness.", "The moments are sizes, for each element's outermost atoms, however deep those lie. Each is within a sphere whose radius is about 0.4 of its atom's shortest bond, so a change in that bond at the face changes the value by that alone.", "The cut breaks 38.7 Zr–Cr (2.98 to 3.14 Å), 12.9 Cr–Cr (2.62 to 2.65 Å) and 4.3 Zr–Zr (3.21 Å) bonds per nm², for the two new faces together.", "The slab's two sides differ, so its energy and stress are their means, and any pair of numbers is in the order of the terminations.", "The slab is bare and stoichiometric. A learned potential (PET-OMat) chose its cut and starting positions, from which r²SCAN relaxed it, with its middle held. A reconstruction may have been missed, and no other thickness was tried.", "The remaining notes are on the crystal's structure and ground state.", "A real form can lie above another if it is made at high pressure or temperature. DFT can also misrank two forms, as r²SCAN puts rutile above anatase, and hcp Co above bcc.", "r²SCAN puts the magnetic metals Cr, Fe and Co too low in energy beside many of their compounds, so one that has been made can seem unstable, most of all where that element is among its competing phases.", "r²SCAN can give a metal moments that are too large, or that the real one lacks, and can choose the wrong order.", "r²SCAN's large moments on Cr made several metals' volumes over 5% too large in our tests."], "caution": "The crystal's structure or ground state is in some doubt; see the notes after the results.", "structure": {"cell": {"a": 5.4, "b": 8.618, "c": 8.578}, "sites": [["Zr", "8f", 0, 0.3322, 0.0627], ["Cr", "4a", 0, 0, 0], ["Cr", "4c", 0, 0.8193, 0.25], ["Cr", "8g", 0.2493, 0.077, 0.25]], "relaxed_in": "r²SCAN", "starting_structure": "a measured one from the Crystallography Open Database", "slab": {"atoms": 24, "thickness_A": 17.2, "surface_cell": {"a": 5.08, "b": 5.08, "gamma": 115.9}}}, "values": {"mean_surface_energy_J_per_m2": 2.01, "work_function_eV": [4.29, 3.9], "mean_tensile_surface_stress_averaged_over_directions_N_per_m": -0.6, "outer_atoms_move_out_from_slab_middle_A": [{"Cr": {"least": -0.1, "greatest": 0.05}}, {"Zr": -0.21}], "moment_within_spheres_of_topmost_atoms_μB": [{"Cr": 3.24}, {"Cr": 3.4}], "their_moment_within_spheres_in_the_crystal_μB": [{"Cr": 2.58}, {"Cr": 2.55}]}, "ground_state": {"method": "r²SCAN", "program": "dft", "energy_above_hull_meV_per_atom": 135, "magnetic_order": "ferrimagnetic"}, "notes_on_the_results": {"notes": ["Another cut of this face gives 2.17 J/m².", "The remaining notes are on the crystal's structure and ground state.", "Its volume ends 7% larger than in the measured structure from which it began, which is beyond the usual error.", "The crystal's relaxation began in space group P6_3/mmc with 12 atoms in the primitive cell, and didn't keep that symmetry.", "Another structure of this formula, one from the Materials Project in space group I4_1/amd, lies 16 meV per atom below the crystal.", "A non-collinear magnetic order, of which none was calculated, is likely to be lower."]}, "run_times": {"this_property": ["The learned potential PET-OMat, first guess at the structure, which DFT may not use (12 atoms): 6 s on 4 vCPUs (AMD EPYC).", "The learned potential PET-OMat, screening and relaxations of candidate slabs, 3 runs (at most 96 atoms): from 69 s (1 face) to 4.6 min (13 faces) on 16 vCPUs, summing to 7.2 min.", "r²SCAN relaxation in a fixed cell, 4 runs (spin-polarised, cell with vacuum): from 80 s (36 atoms, 35 k-points, 6 steps) to 3.8 min (48 atoms, 35 k-points, 8 steps) on 16 vCPUs (AMD EPYC), summing to 9.6 min.", "r²SCAN single point, 8 runs (spin-polarised): from 36 s (12 atoms, 968 k-points) to 2.5 min (48 atoms, 77 k-points, cell with vacuum) on 16 vCPUs (AMD EPYC), summing to 13 min.", "Together these used 7.9 vCPU-hours.", "These runs were for 4 cuts of its faces together."]}}